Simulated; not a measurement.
{"formula": "Ba2PoO5", "space_group": "C2/c", "property": "refractive index and optical absorption", "method": {"name": "r²SCAN by independent particles, moved to HSE06's gap, without excitons, local fields, phonons or spin–orbit coupling", "program": "dft", "known_error": "In our tests on 54 crystals with direct gaps over 1.2 eV, it missed the refractive index measured below the gap by 3% on average, while Abbe numbers were about a quarter too high, and absorption near the edge was often only half the measured."}, "notes": ["If p, d or f levels of Po form a band edge, spin–orbit coupling mixes them, which can brighten a weak or forbidden transition, though not one that parity forbids, and can shrink the spread between polarisations.", "The onsets share the error of HSE06's gap. In our tests on 150 semiconductors to which it gave 1 to 4 eV, HSE06 missed the measured gap by 0.3 eV on average, and was up to about 1 eV too narrow in ionic ones.", "The remaining notes are on the crystal's structure and ground state.", "Nearly all the compounds of Po from which the hull is built are copies of like elements' compounds, so a missing competing phase is likelier than usual."], "caution": "The crystal's structure or ground state is in some doubt; see the notes after the results.", "values": {"refractive_index_at_long_wavelengths": 2.05, "electronic_permittivity": 4.19, "refractive_index_at_589_nm": 2.14, "refractive_index_at_589_nm_by_polarisation": {"along b": 2.12, "at 22° from c": 2.14, "at 56° from a": 2.15}, "birefringence_at_long_wavelengths": 0.017, "birefringence_at_589_nm": 0.028, "abbe_number": 13, "onset_of_direct_absorption_at_1_per_μm_eV": 2.95, "onset_above_band_gap_eV": 0.22, "onset_of_direct_absorption_at_10_per_μm_eV": 3.51, "direct_absorption_at_589_nm_per_μm": 0, "efficiency_of_an_ideal_solar_cell_0.5_μm_thick_by_direct_absorption_percent": 5.0}, "structure": {"cell": {"a": 13.281, "b": 6.229, "c": 7.923, "beta": 123.57}, "sites": [["Ba", "8f", 0.1618, 0.4928, 0.4856], ["Po", "4a", 0, 0, 0], ["O", "4e", 0, 0.8578, 0.25], ["O", "8f", 0.0557, 0.2908, 0.1305], ["O", "8f", 0.1739, 0.0959, 0.6271]], "relaxed_in": "r²SCAN", "starting_structure": "a guess, made by putting other elements into another crystal's structure, with its cell estimated from like compounds, by learned potentials and a fit to DFT's volumes"}, "ground_state": {"method": "r²SCAN", "program": "dft", "energy_above_hull_meV_per_atom": 7, "magnetic_order": "none"}, "notes_on_the_results": {"notes": ["Every transition is moved up by 1.00 eV, which makes the least direct gap 2.79 eV, as in HSE06. The band gap in HSE06 is 2.73 eV, and without phonons nothing is absorbed between the two.", "The transition across r²SCAN's least direct gap, at Γ, is forbidden or nearly so: its Kane energy 2|p|²/m is under 0.01 eV. No transition at that point up to 3.0 eV higher has a mean Kane energy of 1 eV.", "Some polarisation reaches 1 per μm at 2.91 eV, and at 3.25 eV all of them do, a spread of 0.34 eV. The first polarisation lies at 23° from a and the last along b, 90° apart.", "Up to 10 eV, the mean ε₂, smoothed by 0.1 eV, has peaks of 3.0 at 4.0 eV, 8.5 at 7.5 eV and 5.2 at 9.0 eV.", "Sunlight (AM1.5G) offers 3.7 mA/cm² above the band gap of 2.73 eV, of which a film 500 nm thick on a mirror, with no reflection at its front, absorbs 2.3 by direct transitions. With only the radiative loss of a perfect absorber with that gap, a film's efficiency would be 5.0%.", "The remaining notes are on the crystal's structure and ground state.", "Spin–orbit coupling narrows the gap in r²SCAN little, if at all. In our tests on such compounds of Pb, Bi or Po, that gap was typically 20 to 30% narrower than HSE06's, which may itself be too wide."]}, "run_times": {"this_property": ["HSE06 single point with band energies (16 atoms, 36 k-points, bands at 4 k-points): 64 s on 16 vCPUs (Intel Xeon).", "r²SCAN single point with independent-particle optics, 2 runs (16 atoms, 72 k-points): 31 s (1 k-point for the optics, 45 empty bands) and 10 min (76 empty bands, k·p interpolation between the k-points) on 4 vCPUs (Intel Xeon).", "Together these used 60 vCPU-minutes."]}}